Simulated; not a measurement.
{"formula": "CrFe3Pd12", "space_group": "P4/mmm", "property": "Bader charges", "method": {"name": "r²SCAN, with Bader's analysis of the density", "program": "our DFT code", "known_error": "In our tests on over 100 crystals, our DFT code's and VASP's mean charges of an element differed by 0.01 e in the median, and by about 0.3 e at most, in perchlorates, where our DFT code's match a calculation with all the electrons."}, "notes": ["Sites are numbered by element in the order of the structure's list, and are given only where an element's atoms differ by 0.05 e or more.", "A Bader charge is not an oxidation state: in a salt it's usually smaller, and in an alloy it also counts how the atoms share the space.", "Our own script averages the atoms' charges, and gives any maximum of the density on a bond between two like atoms of a non-metal or metalloid to those atoms.", "Electrons between the atoms, as in an electride, count as an atom's unless the density has a maximum there.", "The remaining notes are on the crystal's structure and ground state.", "r²SCAN puts the magnetic metals Cr, Fe and Co too low in energy beside many of their compounds, so one that has been made can seem unstable, most of all where that element is among its competing phases.", "r²SCAN can give a metal moments that are too large, or that the real one lacks, and can choose the wrong order."], "values": {"mean_charges_e": {"Cr": 1.0, "Fe": 0.84, "Pd": -0.29}, "charges_of_unlike_sites_e": {"Pd1": -0.38, "Pd2": -0.27, "Pd3": -0.26, "Pd4": -0.31, "Pd5": -0.28}, "mean_basin_volumes_Å3": {"Cr": 10.9, "Fe": 10.8, "Pd": 15.7}}, "structure": {"cell": {"a": 3.875, "c": 15.443}, "sites": [["Cr", "1a", 0, 0, 0], ["Fe", "1b", 0, 0, 0.5], ["Fe", "2g", 0, 0, 0.25], ["Pd", "1c", 0.5, 0.5, 0], ["Pd", "1d", 0.5, 0.5, 0.5], ["Pd", "2h", 0.5, 0.5, 0.252], ["Pd", "4i", 0, 0.5, 0.129], ["Pd", "4i", 0, 0.5, 0.3761]], "relaxed_in": "r²SCAN", "starting_structure": "a calculated one from the Alexandria database"}, "ground_state": {"method": "r²SCAN", "program": "our DFT code", "energy_above_hull_meV_per_atom": 11, "magnetic_order": "ferrimagnetic"}, "run_times": {"this_property": ["Our DFT code, r²SCAN single point with Bader charges (16 atoms, 864 k-points, spin-polarised): 2.5 min on 16 vCPUs (Intel Xeon)."]}}